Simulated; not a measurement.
{"formula": "BaAg2SnGe", "space_group": "I4mm", "property": "Mössbauer parameters", "of": {"nucleus": "119Sn"}, "method": {"name": "r²SCAN", "program": "dft", "known_error": "In our tests its isomer shifts missed 27 measured ones by 0.12 mm/s on average, and its splittings were typically a quarter off, and too large for tin(II)."}, "notes": ["The parameters are for atoms at rest. Velocities are for the γ ray of 23.87 keV. The splitting has the sign of eQVzz, for the excited level's tabulated quadrupole moment Q of −132 mb (Stone, IAEA, INDC(NDS)-0833, 2021).", "The isomer shift is against CaSnO₃ or SnO₂, from the density at the nucleus by a straight line that is fitted to the measured shifts of 27 sites. How well it ranks similar crystals hasn't been tested.", "Spin–orbit coupling is left out, which can move the gradients at and beside Sn. In our tests it moved some heavy elements' by next to nothing, and Bi's in Bi₂Se₃ by over half."], "structure": {"cell": {"a": 4.733, "c": 11.143}, "sites": [["Ba", "2a", 0, 0, 0], ["Ag", "4b", 0, 0.5, 0.2394], ["Sn", "2a", 0, 0, 0.3775], ["Ge", "2a", 0, 0, 0.6214]], "relaxed_in": "r²SCAN", "starting_structure": "a calculated one from the Open Quantum Materials Database"}, "values": {"sites": {"Sn": {"isomer_shift_mm_per_s": 2.01, "quadrupole_splitting_mm_per_s": -0.54, "Vzz_1e21_V_per_m2": 6.47, "asymmetry": 0, "Vzz_axis": "along c (towards a neighbouring Ge)"}}}, "ground_state": {"method": "r²SCAN", "program": "dft", "energy_above_hull_meV_per_atom": 18, "magnetic_order": "none"}, "notes_on_the_results": {"notes": ["By Löwdin's projections, Sn's valence shell holds 1.45 s and 2.99 p electrons, of which the p orbital along the axis of Vzz holds 0.89 electrons, and the two across it 1.05 each on average. These counts move charge from anions to cations, so they compare only between sites with like neighbours, and to about 0.03 electron. In our tests an imbalance of under 0.2 electron followed the gradient poorly. In a few test crystals an s electron was worth about +3.6 mm/s of shift, and a p electron −0.4."]}, "run_times": {"this_property": ["r²SCAN single point with electric field gradients, 2 runs (5 atoms): 24 s (1,600 k-points) and 39 s (3,200 k-points) on 4 vCPUs (AMD EPYC).", "r²SCAN single point (5 atoms, 864 k-points): 29 s on 4 vCPUs (AMD EPYC).", "Together these used 6.1 vCPU-minutes."]}}